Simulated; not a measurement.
{"formula": "DyTiGe", "space_group": "P4/nmm", "property": "phonon-limited electrical resistivity", "method": {"name": "An attempt at harmonic phonons and their coupling to each spin's electrons by linear response in PBEsol, without spin–orbit coupling", "program": "our DFT code", "known_error": "It leaves out magnons and disorder of the spins, and in our tests it gave 0.24 to 0.79 times the measured resistivities of seven magnets that are ordered at 300 K, and Fe's current a polarisation of 21%, against 77% measured in a film (arXiv:2412.20531), but no crystal in those tests has 4f moments."}, "notes": ["It's in PBEsol since we don't run r²SCAN's linear response on magnets.", "The remaining notes are on the crystal's structure and ground state.", "Dy is calculated as trivalent, with its 4f electrons held in the core, so their moment and levels are left out. Its PAW file is pslibrary's, regenerated with an added f projector that was set by agreement with VASP.", "r²SCAN can give a metal moments that are too large, or that the real one lacks, and can choose the wrong order."], "caution": "The crystal's structure or ground state is in some doubt; see the notes after the results.", "values": {"resistivity_300K_microohm_cm": null}, "structure": {"origin_choice": 2, "cell": {"a": 4.033, "c": 7.716}, "sites": [["Dy", "2c", 0.25, 0.25, 0.348], ["Ti", "2a", 0.75, 0.25, 0], ["Ge", "2c", 0.25, 0.25, 0.7577]], "relaxed_in": "r²SCAN", "starting_structure": "a measured one from the Crystallography Open Database"}, "ground_state": {"method": "r²SCAN", "program": "our DFT code", "energy_above_hull_meV_per_atom": 0, "magnetic_order_without_4f_moments": "ferromagnetic"}, "notes_on_the_results": {"notes": ["No value is given. PBEsol loses its moments, so the response would be of another state than the ground state's. Either state may be the real one.", "The remaining notes are on the crystal's structure and ground state.", "Learned potentials relaxed some other structures of this formula and put them higher, and DFT didn't calculate them, so one may still be lower.", "A non-collinear magnetic order, of which none was calculated, is likely to be lower."]}, "run_times": {"this_property": ["Our DFT code, PBEsol single point, 3 runs (6 atoms): from 9 s (64 k-points, spin-polarised) to 59 s (720 k-points, spin-polarised) on 4 vCPUs (Intel Xeon), summing to 78 s.", "Our DFT code, PBEsol relaxation (6 atoms, 294 k-points, spin-polarised, 6 steps): 1.7 min on 4 vCPUs (Intel Xeon).", "Together these used 12 vCPU-minutes."]}}